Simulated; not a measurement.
{"formula": "Fr3UF7", "space_group": "Cm", "property": "magnetic ordering temperature, exchange couplings and magnons", "method": {"name": "r²SCAN+U (U = 1 eV on uranium) fit to collinear orders' energies, with a classical Monte Carlo", "program": "The DFT code and UppASD 6.0.2", "known_error": "Our tests had too few crystals with such spins to give its error."}, "notes": ["These values belong to the calculated collinear order, which may well not be the real one, and another order would have others.", "The couplings are from the energies of collinear orders, with the relaxed crystal held. 10 runs were made, in cells of up to 22 atoms. The k-meshes have 16 to 24 points.", "The remaining notes are on the crystal's structure and ground state.", "Nearly all the compounds of Fr from which the hull is built are copies of like elements' compounds, so a missing competing phase is likelier than usual.", "The ground state's moments on uranium are the spins alone, without the orbital moments that spin–orbit coupling brings. The real moments on uranium, and their order, may be quite different, or they may vanish.", "In our tests on UO₂, CeO₂ and CeF₃, the gap in r²SCAN+U was about 1 to 3 eV too narrow (against the measured gaps in Chen and Kaltsoyannis, J. Phys. Chem. C 126, 11426, 2022; Lukens et al., Chemical Science, 2023; and Itoh et al., Journal of Luminescence, 2009).", "With spin–orbit coupling a gap in r²SCAN+U is usually too narrow, so it needn't be nearer the real one than the gap without.", "r²SCAN+U can choose the wrong magnetic order, or give one to a crystal that really has none."], "caution": "The crystal's structure or ground state is in some doubt; see the notes after the results.", "values": {"curie_temperature_K": null}, "structure": {"cell": {"a": 10.077, "b": 9.33, "c": 7.661, "beta": 129.8}, "sites": [["Fr", "2a", 0, 0, 0], ["Fr", "4b", 0.0161, 0.2643, 0.5683], ["U", "2a", 0.5518, 0, 0.1143], ["F", "2a", 0.3798, 0, 0.2001], ["F", "2a", 0.708, 0, 1.0053], ["F", "2a", 0.8211, 0, 0.4804], ["F", "4b", 0.1153, 0.2759, 0.2576], ["F", "4b", 0.3812, 0.1511, 0.82]], "relaxed_in": "r²SCAN+U (U = 1 eV on uranium)", "starting_structure": "a guess, made by putting other elements into another crystal's structure, with its cell estimated from like compounds, by learned potentials and a fit to DFT's volumes"}, "ground_state": {"method": "r²SCAN+U", "program": "dft", "energy_above_hull_meV_per_atom": 8, "magnetic_order": "ferromagnetic", "kind_of_order_is_decided_in_this_method": false}, "notes_on_the_results": {"notes": ["Because of the f moments of U, none of the figures below is given as a value.", "They are fitted to E = −Σ J e·e over pairs of unit vectors, so a positive J favours parallel spins. There are 5 couplings, out to 9.3 Å, which take in those of longer bonds. They have as many terms as there are energies, so nothing tests the fit. The spins are U 2.0 μB, by the orders' net moments. Spin–orbit coupling is left out, and the functional describes the f moments of U badly, so what follows may be far from the truth.", "No coupling reaches 0.01 meV, so its spins are as good as free, and there are no values.", "The remaining notes are on the crystal's structure and ground state.", "The magnetic order is undecided, since the lowest states are too close to rank with confidence."]}, "run_times": {"this_property": ["r²SCAN+U single point, 6 runs (22 atoms, spin-polarised): from 88 s (16 k-points) to 4.5 min (18 k-points) on 4 vCPUs (Intel Xeon), summing to 17 min.", "r²SCAN+U single point, 4 runs (22 atoms, 24 k-points, spin-polarised): 61 s to 2.7 min each on 16 vCPUs (Intel Xeon), summing to 6.8 min.", "Together these used 2.9 vCPU-hours."]}}